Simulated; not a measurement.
{"step": "Si3H8* → SiH3SiH2* + SiH3*", "covered_by": "Co*, 6 in the cell, or 5.4 a nm²", "face": "CoSi₂(111)", "about": "Part of a network of reactions for the thermal atomic layer deposition of CoSi2 on itself. In rev-vdW-DF2 it had the lowest surface energy of 18 endings of 9 low-index faces that aren't polar, each in its smallest cell, at chemical potentials midway between those of the film's equilibria with its two neighbouring solids. In rev-vdW-DF2's tests of this slab with Cl, CO and an adatom, a finer k-mesh than the energies' moved an energy of adsorption by up to 0.02 eV (1.6%), a wider cell (where the site was the same) by 0.01 eV (1.2%), and more held layers by 0.09 eV (7.5%), where the percentages are of those energies' mean size.", "method": "Plane-wave PAW DFT in our DFT code. rev-vdW-DF2 made the structures and vibrations, from starts that learned potentials proposed, and r²SCAN+rVV10, optB88-vdW and RPBE are single points on those structures. optB88-vdW is close kin to rev-vdW-DF2, so their agreement shows little. RPBE has no dispersion, so it binds large fragments too weakly, to the slab and to each other. A star marks what is adsorbed. Energies are electronic, with no zero-point energy unless they say so. PET-MAD ran with D3 dispersion. The slab is Co36Si72, with its lowest 54 atoms held, in a cell of 1.12 nm² by 27.5 Å, with a dipole correction. Its k-mesh is 2×2 shifted for structures and 3×3 shifted for energies, which are extrapolated from a Gaussian smearing of 0.2 eV. Each energy had a search for lower electronic states. rev-vdW-DF2's also tested for a magnet, and the other methods have spin only where it found one. But r²SCAN+rVV10, which favours magnets, was tried with spin on this layer in any case. In a bond or a structure the slab's atoms are marked (s) and the layer's (l), and z is from the slab's highest atom under the layer alone. Atoms count as bonded within 1.22 times the sum of their covalent radii plus 0.1 Å, and hollows of different stacking aren't told apart. Wavenumbers are with the slab held still, so by the reduced mass the stretch of a bond to one of its atoms is too low, by up to about half where that atom is much the lighter. The layer is held still too, so the stretch of a heavy atom's bond to one of its light atoms can be several times too low. The layer serves as the surface. Its atoms stay near their places in the lowest arrangement found in which all touch the slab, and none of the slab's moves by over about 1.8 Å. Each energy is taken against that layer alone. Whatever the equation names is added to the whole layer. Whether such a layer would form, or last at a process's temperature, isn't tested here. Each reactant and product is at its lowest found, in a cell of its own with the whole layer.", "the_layer_alone_in_rev-vdW-DF2": {"copies_by_their_bonds": {"Co to 3 Co and 4 Si": 6}}, "search": "The learned potential PET-MAD began 18 scans and 40 guesses with the bonds half made, and refined the lowest. DFT tried 2 of its lowest paths, and a lower one may exist. Moves between sites are taken to be faster than the step.", "known_errors": ["Against 15 barriers of small molecules on Ru, Rh, Ir and NiAl, derived from measurements (three are those of functionals that match molecular beams, one of them RPBE), the mean absolute error was 0.41 eV (46% of the mean size) in rev-vdW-DF2, 0.50 (55%) in r²SCAN+rVV10, 0.35 (39%) in optB88-vdW and 0.16 (18%) in RPBE. On average rev-vdW-DF2 put the 7 from the gas 0.56 eV (77%) too low, the 5 splittings on the surface 0.29 eV (31%) too low and the 3 recombinations 0.28 eV (22%) too high. In rev-vdW-DF2, 29 differences between them of over 0.2 eV (0.87 on average) were 58% off, and 86% had the right sign. So rev-vdW-DF2 missed our pass mark (0.2 eV and 25%, with differences under 50% off and 85% right in sign). RPBE met it. Trends between faces are barely tested. No measured case had a halogen, a precursor or a large ligand, or was on Mo or a silicide.", "That check is of clean faces. Among spectators only two values were checked, water's binding among O on Ru and CO's barrier to burning among O on Rh (with 0.44 of a layer, against the measured 0.5), and the mean absolute error was 0.18 eV (20% of the mean size) in rev-vdW-DF2, 0.33 (37%) in r²SCAN+rVV10, 0.18 (21%) in optB88-vdW and 0.27 (30%) in RPBE. These are too few for a pass.", "A lower arrangement may exist. A fragment that is no step's reactant has seldom had such a start.", "It found one for 1 of the 2 that had none.", "In 14 random cases with no spin in the narrower cells, VASP's r²SCAN+rVV10 gave the saddles' heights over their two ends within 0.008 eV of this program's on average (1.0% of their mean size), and 0.04 eV at worst."], "outcome": "On the lowest proposed path DFT couldn't converge this step's saddle, so the barrier is only an estimate, which may be too high or too low. The top is no stationary point: DFT relaxed it with its reacting coordinates held where PET-MAD's path was highest, and with springs on any other bond within the adsorbate that was about to part. ", "top_above_the_reactants_eV": {"clean": {"rev-vdW-DF2": 0.76, "r²SCAN+rVV10": 0.73, "optB88-vdW": 0.88, "RPBE": 0.97}}, "top_above_the_free_molecule_eV": {"clean": {"rev-vdW-DF2": 0.24, "r²SCAN+rVV10": 0.24, "optB88-vdW": 0.26, "RPBE": 1.26}}, "top_above_the_products_eV": {"clean": {"rev-vdW-DF2": 2.59, "r²SCAN+rVV10": 3.16, "optB88-vdW": 2.3, "RPBE": 2.45}}, "reaction_energy_eV": {"covered": {"rev-vdW-DF2": -2.48, "optB88-vdW": -2.09, "RPBE": -2.24, "signs": "agree"}, "clean": {"rev-vdW-DF2": -1.83, "r²SCAN+rVV10": -2.43, "optB88-vdW": -1.42, "RPBE": -1.48}}, "in_rev-vdW-DF2": {"apart": {"Si3H8*": "Si to 1 Co; H to 1 Co (×3); Si to 1 Co and 1 Si (×2)", "SiH3SiH2*": "Si to 4 Co and 3 Si; H to 1 Co (×3); Si to 1 Co", "SiH3*": "Si to 4 Co and 3 Si; H to 1 Co (×3)"}, "at_the_top": {"bonds_to_the_slab_Å": {"Si1–Co(l)": [2.32], "H2–Co(l)": [1.53], "Si5–Co(l)": [2.37], "Si5–Si(s)": [2.84], "H7–Co(l)": [1.54], "Si8–Co(l)": [2.31], "Si8–Si(s)": [2.88], "H11–Co(l)": [1.54]}, "own_bonds_Å": {"Si1–H2": 1.77, "Si1–H3": 1.5, "Si1–H4": 1.5, "Si1–Si5": 2.39, "Si5–H6": 1.52, "Si5–H7": 1.77, "Si5–Si8": 2.47, "Si8–H9": 1.56, "Si8–H10": 1.5, "Si8–H11": 1.77}, "bader_charge_e": -0.06, "bader_charges_e": {"Si1": 1.68, "Si5": 0.92, "Si8": 1.55}, "work_function_eV": {"the_layer_alone": 4.79, "with_it": 5.09}, "moment_of_the_cell_μB": 0.55, "wavenumbers_cm-1": "90i 55 68 131 154 193 208 233 253 285 294 391 403 441 467 580 625 634 681 688 888 894 922 931 936 1666 1781 1795 1812 2007 2068 2075 2089", "structure_Å": "Si1 0.00 0.00 2.52; H2 -1.44 0.78 1.85; H3 0.68 1.22 3.07; H4 -0.86 -0.52 3.64; Si5 1.58 -1.78 2.30; H6 1.62 -2.44 3.67; H7 0.84 -3.34 1.90; Si8 4.04 -1.63 2.18; H9 4.72 -0.25 1.92; H10 4.49 -1.92 3.58; H11 4.51 -3.31 1.85; Co(l) -1.01 0.34 0.45; Si(s) 2.64 -1.91 -0.33; Co(l) 0.81 -2.98 0.40; Co(l) 4.54 -2.96 0.35"}}, "notes": ["Si3H8* is bound differently on the clean face (no bond to the slab), so the two faces' values are of unlike states."], "doubts": ["Some of these results are doubtful; see the notes after them."], "notes_on_the_results": {"doubts": ["Si3H8* has a moment in r²SCAN+rVV10 that differs from rev-vdW-DF2's by over 2 μB, so that energy may include the slab's own magnetism.", "Si3H8* has a pose 0.14 eV lower in rev-vdW-DF2 that counts as broken, though its Si–H distance is only 1.93 Å, so its energy depends on where a bond is taken to end.", "In rev-vdW-DF2 2 of 6 starts of Si3H8* didn't stay as they were. The lowest of those became SiH3SiHSiH3* + H*, 0.14 eV below the given state, which may be short-lived.", "On PET-MAD 85 of 112 starts of Si3H8* broke up, so it may split as it lands. Its state is only the lowest that stayed whole.", "SiH3SiH2* has a moment in r²SCAN+rVV10 that differs from rev-vdW-DF2's by over 2 μB, so that energy may include the slab's own magnetism.", "SiH3SiH2* on the clean face is 0.34 eV higher in rev-vdW-DF2 in the lowest pose found with no bond past the usual limit.", "SiH3* has a moment in r²SCAN+rVV10 that differs from rev-vdW-DF2's by over 2 μB, so that energy may include the slab's own magnetism.", "The top had the program's warning on its electronic state: unconfirmed state.", "The layer alone has a moment in r²SCAN+rVV10 that differs from rev-vdW-DF2's by over 2 μB, so that energy may include the slab's own magnetism."]}, "run_times": ["a search for a fragment's layers with the learned potential PET-MAD (134 atoms): 1,951 s on 16 vCPUs (AMD EPYC).", "anneals by molecular dynamics, and relaxations with a learned potential, and not DFT (114 atoms): 98 s on one shared H100.", "relaxations with a learned potential, and not DFT (114 atoms): 1 s on one shared H100.", "rev-vdW-DF2 relaxation of a slab in our DFT code, 4 runs (114 atoms): 121 to 277 s each on 16 vCPUs (AMD EPYC).", "rev-vdW-DF2 single point on a slab in our DFT code, with a search for lower electronic states, 2 runs (114 atoms): 68 to 420 s each on 16 vCPUs (AMD EPYC, Intel Xeon).", "a search for a fragment's poses with the learned potential PET-MAD (125 atoms): 1,708 s on 16 vCPUs (Intel Xeon).", "a search for a step's saddles with the learned potential PET-MAD (125 atoms): 2,442 s on 16 vCPUs (Intel Xeon).", "rev-vdW-DF2 search for a saddle and its ends in our DFT code, with the learned potential PET-MAD choosing the steps (125 atoms): 11,068 s on 16 vCPUs (Intel Xeon).", "r²SCAN+rVV10 single point on a slab in our DFT code, with a search for lower electronic states (114 atoms): 173 s on 16 vCPUs (AMD EPYC).", "optB88-vdW single point on a slab in our DFT code, with a search for lower electronic states (114 atoms): 67 s on 16 vCPUs (AMD EPYC).", "RPBE single point on a slab in our DFT code, with a search for lower electronic states (114 atoms): 55 s on 16 vCPUs (AMD EPYC).", "r²SCAN+rVV10 single point on a slab in our DFT code, with a search for lower electronic states, 2 runs (114 to 125 atoms): 503 to 1,519 s each on 32 vCPUs (Intel Xeon).", "rev-vdW-DF2 single point on a slab in our DFT code, with a search for lower electronic states (125 atoms): 480 s on 32 vCPUs (Intel Xeon).", "optB88-vdW single point on a slab in our DFT code, with a search for lower electronic states (125 atoms): 650 s on 32 vCPUs (AMD EPYC).", "RPBE single point on a slab in our DFT code, with a search for lower electronic states (125 atoms): 271 s on 32 vCPUs (AMD EPYC).", "rev-vdW-DF2 force constants of an adsorbate by finite differences in our DFT code, 2 runs (125 atoms): 1,257 to 1,708 s each on 16 vCPUs (Intel Xeon)."]}